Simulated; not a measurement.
{"formula": "Ba2SnS4", "space_group": "P2_1/c", "property": "band gap", "method": {"name": "HSE06, without phonons or spin–orbit coupling, but for the values that name the coupling", "program": "dft", "known_error": "In our tests on 150 semiconductors to which it gave 1 to 4 eV, HSE06 missed the measured gap by 0.3 eV on average, and was up to about 1 eV too narrow in ionic ones."}, "notes": ["The change that spin–orbit coupling makes to the gap is from HSE06 made self-consistent with it."], "values": {"band_gap_eV": 3.03, "gap_type": "direct", "valence_top_at": "Γ", "conduction_bottom_at": "Γ", "least_direct_gap_eV": 3.03, "band_gap_with_spin_orbit_eV": 3.01, "least_direct_gap_with_spin_orbit_eV": 3.01}, "structure": {"cell": {"a": 8.543, "b": 8.488, "c": 11.998, "beta": 112.59}, "sites": [["Ba", "4e", 0.0434, 0.2018, 0.3519], ["Ba", "4e", 0.4289, 0.1264, 0.1653], ["Sn", "4e", 0.2991, 0.6871, 0.9901], ["S", "4e", 0.0885, 0.6142, 0.4422], ["S", "4e", 0.2425, 0.0167, 0.6089], ["S", "4e", 0.2711, 0.5979, 0.7944], ["S", "4e", 0.4291, 0.1931, 0.9026]], "relaxed_in": "r²SCAN+rVV10", "starting_structure": "a calculated one from the Materials Project"}, "ground_state": {"method": "r²SCAN+rVV10", "program": "dft", "energy_above_hull_meV_per_atom": 0, "band_gap_eV": 2.42, "band_gap_with_spin_orbit_eV": 2.42, "magnetic_order": "none"}, "run_times": {"this_property": ["HSE06 single point, 2 runs (28 atoms): 17 s (6 k-points) and 24 s (12 k-points) on 32 vCPUs (AMD EPYC).", "HSE06+SOC single point (28 atoms, 6 k-points): 75 s on 32 vCPUs (AMD EPYC).", "Together these used 62 vCPU-minutes."]}}